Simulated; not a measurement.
{"formula": "Ba2Pd4BiAs3", "space_group": "P-4m2", "property": "band gap", "method": {"name": "HSE06, without phonons or spin–orbit coupling", "program": "dft", "known_error": "In our tests HSE06 closed several narrow gaps, of up to 0.3 eV, and an optical one of 0.75 eV. A zero can also be false where the real crystal has a lower symmetry."}, "structure": {"cell": {"a": 4.595, "c": 10.593}, "sites": [["Ba", "2g", 0, 0.5, 0.2374], ["Pd", "1a", 0, 0, 0], ["Pd", "1b", 0.5, 0.5, 0], ["Pd", "2g", 0, 0.5, 0.6401], ["Bi", "1c", 0.5, 0.5, 0.5], ["As", "1d", 0, 0, 0.5], ["As", "2g", 0, 0.5, 0.8818]], "relaxed_in": "r²SCAN", "starting_structure": "a calculated one from the Alexandria database"}, "values": {"band_gap_eV": 0.0, "band_gap_with_spin_orbit_eV": null}, "ground_state": {"method": "r²SCAN", "program": "dft", "energy_above_hull_meV_per_atom": 46, "band_gap_eV": 0.0, "band_gap_with_spin_orbit_eV": 0.0, "magnetic_order": "none"}, "notes_on_the_results": {"notes": ["HSE06 with spin–orbit coupling wasn't run, since so plain a metal would have no gap with it either."]}, "run_times": {"this_property": ["HSE06 single point with band energies (10 atoms, 72 k-points, bands at 4 k-points): 31 s on 16 vCPUs (Intel Xeon)."]}}